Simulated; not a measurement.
{"property": "hyperfine couplings of a paramagnetic defect, as ESR and ENDOR would see them", "host": "wurtzite GaN", "formula": "GaN", "defect": "Cd on a site of Ga next to Mg on a site of Ga", "symbol": "Cd_Ga–Mg_Ga", "charge": -1, "spin_S": "1/2", "method": "Every coupling is calculated by DFT, and not measured, in the plane-wave PAW program VASP 6.6.1 (a patched build), with the tensors as in Szász, Hornos, Marsman and Gali (Phys. Rev. B 88, 075202). Each is under its method's name: the screened hybrid HSE06; DD-PBE0, an unscreened hybrid with a share of 1/ε∞ = 0.184 of exact exchange (with ε∞ from r²SCAN in our DFT code); the meta-GGA r²SCAN; or the GGA PBEsol. With less exact exchange a trapped carrier tends to spread further. The cell has 156 sites, on r²SCAN's lattice from our DFT code, with the Γ point alone, a cutoff of 405 eV and the PAW files Cd_GW, Ga_d_GW, Mg_pv and N. The starting structure and the spin came from an earlier search over sites, shapes and spins, in r²SCAN and HSE06 in our DFT code. HSE06 relaxed it at that spin, aiming at forces under 0.05 eV/Å. Each method was then made self-consistent at that one structure and spin, from HSE06's orbitals. To show the one k-point's error, which is probably smaller in the hybrids, PBEsol was also run on a 2×2×2 Monkhorst–Pack mesh. The contact term includes VASP's perturbative term for the core's polarisation at N, which VASP finds with a GGA's potential in every method. It leaves out the frozen core's polarisation at Cd, Ga and Mg. The calculation is scalar-relativistic, with no spin–orbit coupling, and so has no g shift and no orbital term. It has no vibrations either. Nuclear spins, moments and abundances are from EasySpin's table, after Stone (IAEA INDC(NDS)-0658 and 0650).", "lab_check": "For nuclei other than transition-metal guests' own, the method passed its check against 73 measured couplings of 45 centres: HSE06's median error in a coupling's size was 7%, with 65 within 30%. DD-PBE0's was 7%, r²SCAN's 10% and PBEsol's 19%. HSE06's median error in 16 measured quadrupole couplings' sizes was 8%, and 58 of 71 centres had the point group of their source's model. Signs weren't checked, and many of the measured values were read from abstracts or from others' tables. Another 8 measured centres have no finished calculation.", "known_error": "In tests in HSE06 on a few centres, the largest coupling of the atom with the most spin changed by up to 7% in a cell twice as large (5 centres, in SiC, AlN, Si₃N₄ and HfO₂), by up to 3% with a higher cutoff and finer grids (9 centres), and by under 1% when relaxed further (10). In the first two of those tests, weaker couplings changed by up to 11% and 6%. All of those were at the Γ point. For five more centres in smaller cells of InGaZnO₄, In₂O₃ and ZnO, three of them at a mean-value point, the higher cutoff and finer grids changed none by over 4%. In narrower gaps the spin reaches further, and the errors are larger: for Se⁺ in Si, in PBEsol, 512 sites on a mesh changed the nearest Si's coupling by about 20%, and a weaker one by over a factor of two. Each PAW file was tested on a few small radicals or free ions, against all-electron X2C in PySCF in the same functional, with the coupling's operator by our own code. Each isotope below has VASP's error in a for the worst test with s-like spin, and for the worst with pure p or d spin, whose a comes from polarisation alone, where there was such a test. Those errors are percentages of the all-electron HSE06 value, and a positive one lies on the side away from zero. With p or d spin, much of r²SCAN's and PBEsol's difference from HSE06 in a is this error in the core's treatment, so b and the atoms' spins compare the functionals more fairly. The field gradients weren't tested in that way. Quadrupole couplings of B, Zn, Ga, Ge and In may be somewhat off. Searching 61 defects again, with three times the random moves, found a lower state at 7 of their 183 stable charges (4%).", "definitions": "Couplings are for H = S·A·I, with the state's whole spin S, and include the sign of the isotope's magnetic moment. The isotropic part a is the contact term. The axial part b is half of the dipolar principal value of largest size, so an axial tensor has a + 2b along its axis and a − b across it. At g = 2, 28.0 MHz splits a line by 1 mT. Vzz is the electric field gradient's principal value of largest size, and η is |Vxx − Vyy|/|Vzz|. In the methods other than HSE06, b and Vzz are from the principal values whose axes lie nearest to HSE06's. An atom's spin is the net spin, in electrons, of all the space that is nearer to it than to any other atom, so a vacancy's is shared among its neighbours. The parts by angular momentum are those within its PAW sphere, which misses much of a diffuse orbital and can take in some of a neighbour's. Places are in Å from the defect's middle. They and the axes are in the Cartesian frame of the primitive cell below. A small v is a vacancy.", "structure_in_HSE06": {"in_words": "One Cd lies on a 4-fold site of Ga, with 4 N at 2.14 to 2.25 Å. One Mg lies on a 4-fold site of Ga, with 4 N at 2.02 to 2.05 Å. Those two atoms are 3.22 Å apart.", "atoms_as_element_x_y_z_spin": ["Cd -0.81 0.47 -1.31 0.05", "Mg 0.81 -0.47 1.31 0.00", "N 0.75 -2.38 0.66 0.00", "N 2.44 0.54 0.66 0.00", "N 0.74 -0.43 3.36 0.05", "N -0.94 0.54 0.93 0.65", "N 0.96 -0.55 -1.95 0.02", "N -2.61 -0.53 -1.94 0.06", "N -0.84 2.53 -1.94 0.06"]}, "spin_on_all_atoms_by_element": {"HSE06": {"Cd": 0.05, "Ga": -0.02, "Mg": 0.0, "N": 0.97}, "DD-PBE0": {"Cd": 0.05, "Ga": -0.01, "Mg": 0.0, "N": 0.96}, "r²SCAN": {"Cd": 0.05, "Ga": -0.02, "Mg": 0.0, "N": 0.97}, "PBEsol": {"Cd": 0.05, "Ga": 0.01, "Mg": 0.0, "N": 0.94}, "PBEsol on the mesh": {"Cd": 0.05, "Ga": 0.01, "Mg": 0.01, "N": 0.94}}, "isotopes": {"¹¹¹Cd": {"I": "1/2", "γ/2π_MHz/T": -9.069, "natural_abundance_percent": 12.8, "tests_on_radicals": {"with s-like spin": {"all_electron_a_in_HSE06_MHz": -3658, "VASP's_error_percent": {"HSE06": -2, "r²SCAN": -4, "PBEsol": 2}}, "VASP's_error_in_b_in_HSE06_percent": 3}}, "²⁵Mg": {"I": "5/2", "γ/2π_MHz/T": -2.608, "Q_barn": 0.199, "natural_abundance_percent": 10.0, "tests_on_radicals": {"with s-like spin": {"all_electron_a_in_HSE06_MHz": -177, "VASP's_error_percent": {"HSE06": 0, "r²SCAN": -6, "PBEsol": 0}}, "VASP's_error_in_b_in_HSE06_percent": 1}}, "⁶⁹Ga": {"I": "3/2", "γ/2π_MHz/T": 10.248, "Q_barn": 0.171, "natural_abundance_percent": 60.108, "tests_on_radicals": {"with s-like spin": {"all_electron_a_in_HSE06_MHz": 1783, "VASP's_error_percent": {"HSE06": -1, "r²SCAN": -3, "PBEsol": 0}}, "with pure p spin": {"all_electron_a_in_HSE06_MHz": -310, "VASP's_error_percent": {"HSE06": 22, "r²SCAN": 31, "PBEsol": 5}}, "VASP's_error_in_b_in_HSE06_percent": -2}}, "¹⁴N": {"I": "1", "γ/2π_MHz/T": 3.078, "Q_barn": 0.02044, "natural_abundance_percent": 99.632, "tests_on_radicals": {"with s-like spin": {"all_electron_a_in_HSE06_MHz": 127, "VASP's_error_percent": {"HSE06": 2, "r²SCAN": 13, "PBEsol": 5}}, "with pure p spin": {"all_electron_a_in_HSE06_MHz": 26.2, "VASP's_error_percent": {"HSE06": 6, "r²SCAN": 67, "PBEsol": 22}}, "VASP's_error_in_b_in_HSE06_percent": 3}}}, "about_the_shells": "No symmetry was imposed on the runs. The approximate point group has those of the crystal's operations that keep the nearby atoms within 0.07 Å (0.2 Å in a flexible network, if its bonds match), and the main spins and their couplings within 15%, in HSE06 or on a mesh if one was run. Spins and tensors are averaged over it, since the supercell and its k-point often have less symmetry than the defect. Where they split like nuclei by more than that, the group found is too low. A shell is the nuclei of one element that lie about as far from the defect's middle and whose principal values match within about 5% of the largest, by symmetry or by chance. Its values are their mean, and its place, neighbours and axis are those of one of them. Only the defect's own atoms, those with the most spin and the most strongly coupled are given, and none that lies nearly as close to the defect's image in the next cell. The values are for one frozen structure, whose spin can be gathered on fewer atoms than ESR finds. A real centre that hops or tunnels between like distortions shows their average, and one on another of the host's sites may differ.", "approximate_point_group": "Cs", "shells": [{"nucleus": "¹¹¹Cd", "count": 1, "role": "the defect's own", "place_Å": "-0.81 0.47 -1.31", "from_the_nearest_atom_with_the_most_spin_Å": 2.25, "neighbours": "4 N at 2.14 to 2.25 Å", "spin_on_each_atom": {"HSE06": 0.047, "DD-PBE0": 0.048, "r²SCAN": 0.045, "PBEsol": 0.046, "PBEsol on the mesh": 0.051}, "spin_in_its_sphere_in_HSE06": {"s": -0.014, "p": 0.029, "d": 0.04, "f": 0.003}, "isotropic_a_MHz": {"HSE06": 388, "DD-PBE0": 366, "r²SCAN": 340, "PBEsol": 172, "PBEsol on the mesh": 184}, "axial_b_MHz": {"HSE06": -51.9, "DD-PBE0": -50.4, "r²SCAN": -45.1, "PBEsol": -35.3, "PBEsol on the mesh": -36.7}, "principal_values_in_HSE06_MHz": [443, 437, 284], "axis_of_b_in_HSE06": "0.00 0.00 1.00"}, {"nucleus": "²⁵Mg", "count": 1, "role": "the defect's own", "place_Å": "0.81 -0.47 1.31", "from_the_nearest_atom_with_the_most_spin_Å": 2.05, "neighbours": "4 N at 2.02 to 2.05 Å", "spin_on_each_atom": {"HSE06": 0.002, "DD-PBE0": 0.003, "r²SCAN": 0.002, "PBEsol": 0.004, "PBEsol on the mesh": 0.005}, "spin_in_its_sphere_in_HSE06": {"s": -0.002, "d": 0.002}, "isotropic_a_MHz": {"HSE06": 3.78, "DD-PBE0": 3.71, "r²SCAN": 3.42, "PBEsol": 2.57, "PBEsol on the mesh": 2.75}, "axial_b_MHz": {"HSE06": -0.58, "DD-PBE0": -0.55, "r²SCAN": -0.46, "PBEsol": -0.42, "PBEsol on the mesh": -0.49}, "principal_values_in_HSE06_MHz": [4.42, 4.3, 2.61], "axis_of_b_in_HSE06": "0.86 -0.50 0.14", "quadrupole_coupling_eQVzz/h_MHz": {"HSE06": 7.25, "DD-PBE0": 7.08, "r²SCAN": 6.83, "PBEsol": 6.4, "PBEsol on the mesh": 6.53}, "η_in_HSE06": 0.34}, {"nucleus": "⁶⁹Ga", "count": 2, "place_Å": "-0.86 2.40 1.37", "from_the_nearest_atom_with_the_most_spin_Å": 1.91, "neighbours": "4 N at 1.91 to 1.95 Å", "spin_on_each_atom": {"HSE06": -0.006, "DD-PBE0": -0.005, "r²SCAN": -0.006, "PBEsol": -0.001, "PBEsol on the mesh": -0.002}, "spin_in_its_sphere_in_HSE06": {"s": -0.005, "p": -0.011, "d": 0.008}, "isotropic_a_MHz": {"HSE06": -88.8, "DD-PBE0": -82.8, "r²SCAN": -82.7, "PBEsol": -57.8, "PBEsol on the mesh": -59.4}, "axial_b_MHz": {"HSE06": -1.16, "DD-PBE0": -1.25, "r²SCAN": -1.55, "PBEsol": -1.81, "PBEsol on the mesh": -1.73}, "principal_values_in_HSE06_MHz": [-91.1, -88.2, -86.9], "axis_of_b_in_HSE06": "0.67 0.74 0.00", "quadrupole_coupling_eQVzz/h_MHz": {"HSE06": 8.4, "DD-PBE0": 8.34, "r²SCAN": 8.34, "PBEsol": 8.21, "PBEsol on the mesh": 8.17}, "η_in_HSE06": 0.6}, {"nucleus": "¹⁴N", "count": 1, "role": "the one with the most spin in HSE06", "place_Å": "-0.94 0.54 0.93", "neighbours": "2 Ga at 1.91 Å, 1 Mg at 2.05 Å and 1 Cd at 2.25 Å", "spin_on_each_atom": {"HSE06": 0.654, "DD-PBE0": 0.609, "r²SCAN": 0.548, "PBEsol": 0.395, "PBEsol on the mesh": 0.422}, "spin_in_its_sphere_in_HSE06": {"s": 0.015, "p": 0.43}, "isotropic_a_MHz": {"HSE06": 19.6, "DD-PBE0": 17.2, "r²SCAN": 34.6, "PBEsol": 10.5, "PBEsol on the mesh": 11.1}, "core's_part_of_a_in_HSE06_MHz": -31.2, "axial_b_MHz": {"HSE06": 30.8, "DD-PBE0": 29.0, "r²SCAN": 26.5, "PBEsol": 18.4, "PBEsol on the mesh": 19.5}, "principal_values_in_HSE06_MHz": [81.2, -11.2, -11.1], "axis_of_b_in_HSE06": "0.24 -0.14 0.96", "quadrupole_coupling_eQVzz/h_MHz": {"HSE06": 4.95, "DD-PBE0": 4.61, "r²SCAN": 4.02, "PBEsol": 2.72, "PBEsol on the mesh": 2.91}, "η_in_HSE06": 0.47}, {"nucleus": "⁶⁹Ga", "count": 2, "place_Å": "-0.83 2.35 -3.85", "from_the_nearest_atom_with_the_most_spin_Å": 5.12, "neighbours": "4 N at 1.93 to 1.96 Å", "spin_on_each_atom": {"HSE06": 0.002, "DD-PBE0": 0.002, "r²SCAN": 0.002, "PBEsol": 0.003, "PBEsol on the mesh": 0.003}, "spin_in_its_sphere_in_HSE06": {"p": 0.001, "d": 0.002}, "isotropic_a_MHz": {"HSE06": -9.65, "DD-PBE0": -10.4, "r²SCAN": -14.2, "PBEsol": -11.1, "PBEsol on the mesh": -10.4}, "axial_b_MHz": {"HSE06": 1.74, "DD-PBE0": 1.93, "r²SCAN": 2.05, "PBEsol": 2.17, "PBEsol on the mesh": 2.03}, "principal_values_in_HSE06_MHz": [-11.5, -11.3, -6.18], "axis_of_b_in_HSE06": "-0.01 0.27 0.96", "quadrupole_coupling_eQVzz/h_MHz": {"HSE06": 4.64, "DD-PBE0": 4.57, "r²SCAN": 4.41, "PBEsol": 4.55, "PBEsol on the mesh": 4.51}, "η_in_HSE06": 0.86}, {"nucleus": "¹⁴N", "count": 1, "place_Å": "0.74 -0.43 3.36", "from_the_nearest_atom_with_the_most_spin_Å": 3.11, "neighbours": "3 Ga at 1.91 to 1.92 Å and 1 Mg at 2.05 Å", "spin_on_each_atom": {"HSE06": 0.051, "DD-PBE0": 0.056, "r²SCAN": 0.063, "PBEsol": 0.071, "PBEsol on the mesh": 0.072}, "spin_in_its_sphere_in_HSE06": {"s": 0.002, "p": 0.037}, "isotropic_a_MHz": {"HSE06": 4.59, "DD-PBE0": 4.33, "r²SCAN": 5.98, "PBEsol": 3.87, "PBEsol on the mesh": 3.89}, "core's_part_of_a_in_HSE06_MHz": -2.72, "axial_b_MHz": {"HSE06": 2.81, "DD-PBE0": 3.07, "r²SCAN": 3.37, "PBEsol": 3.57, "PBEsol on the mesh": 3.59}, "principal_values_in_HSE06_MHz": [10.2, 1.78, 1.78], "axis_of_b_in_HSE06": "0.42 -0.24 0.88", "quadrupole_coupling_eQVzz/h_MHz": {"HSE06": -1.58, "DD-PBE0": -1.55, "r²SCAN": -1.52, "PBEsol": -1.41, "PBEsol on the mesh": -1.42}, "η_in_HSE06": 0.09}, {"nucleus": "⁶⁹Ga", "count": 2, "place_Å": "2.33 0.49 3.93", "from_the_nearest_atom_with_the_most_spin_Å": 4.43, "neighbours": "4 N at 1.92 to 1.97 Å", "spin_on_each_atom": {"HSE06": 0.001, "DD-PBE0": 0.001, "r²SCAN": 0.001, "PBEsol": 0.001, "PBEsol on the mesh": 0.002}, "spin_in_its_sphere_in_HSE06": {"p": 0.001, "d": 0.001}, "isotropic_a_MHz": {"HSE06": -8.89, "DD-PBE0": -9.77, "r²SCAN": -13.3, "PBEsol": -11.9, "PBEsol on the mesh": -9.8}, "axial_b_MHz": {"HSE06": 0.96, "DD-PBE0": 1.06, "r²SCAN": 1.07, "PBEsol": 1.22, "PBEsol on the mesh": 1.28}, "principal_values_in_HSE06_MHz": [-10.0, -9.68, -6.98], "axis_of_b_in_HSE06": "0.79 0.59 0.17", "quadrupole_coupling_eQVzz/h_MHz": {"HSE06": -10.1, "DD-PBE0": -9.96, "r²SCAN": -9.82, "PBEsol": -9.71, "PBEsol on the mesh": -9.63}, "η_in_HSE06": 0.33}, {"nucleus": "¹⁴N", "count": 2, "place_Å": "-0.84 2.53 -1.94", "from_the_nearest_atom_with_the_most_spin_Å": 3.49, "neighbours": "3 Ga at 1.90 to 1.93 Å and 1 Cd at 2.15 Å", "spin_on_each_atom": {"HSE06": 0.06, "DD-PBE0": 0.064, "r²SCAN": 0.068, "PBEsol": 0.07, "PBEsol on the mesh": 0.076}, "spin_in_its_sphere_in_HSE06": {"s": 0.002, "p": 0.043}, "isotropic_a_MHz": {"HSE06": 2.75, "DD-PBE0": 2.4, "r²SCAN": 4.12, "PBEsol": 1.98, "PBEsol on the mesh": 2.3}, "core's_part_of_a_in_HSE06_MHz": -3.24, "axial_b_MHz": {"HSE06": 3.25, "DD-PBE0": 3.43, "r²SCAN": 3.59, "PBEsol": 3.53, "PBEsol on the mesh": 3.7}, "principal_values_in_HSE06_MHz": [9.24, -0.51, -0.47], "axis_of_b_in_HSE06": "-0.05 0.73 -0.69", "quadrupole_coupling_eQVzz/h_MHz": {"HSE06": -0.58, "DD-PBE0": -0.58, "r²SCAN": -0.64, "PBEsol": -0.61, "PBEsol on the mesh": -0.53}, "η_in_HSE06": 0.77}], "agreement_between_methods": {"about": "Each is against HSE06. The overlap is 1 − Σ|s − s′|/Σ(|s| + |s′|) over all atoms, and is 1 where their spins are the same. The counts and the mean are over the shells above that have a principal value of 5 MHz or more in HSE06, and the mean is of the changes' sizes, in the principal value whose axis lies nearest to that of HSE06's largest.", "DD-PBE0": {"overlap_of_the_atoms'_spins": 0.96, "shells_with_the_same_sign_of_a": "7 of 7", "same_strongest_shell": true, "mean_change_in_the_largest_principal_value_percent": 6}, "r²SCAN": {"overlap_of_the_atoms'_spins": 0.89, "shells_with_the_same_sign_of_a": "7 of 7", "same_strongest_shell": true, "mean_change_in_the_largest_principal_value_percent": 23}, "PBEsol": {"overlap_of_the_atoms'_spins": 0.74, "shells_with_the_same_sign_of_a": "7 of 7", "same_strongest_shell": true, "mean_change_in_the_largest_principal_value_percent": 26}}, "host_crystal": {"space_group": "P6_3mc", "primitive_cell_Å": ["3.1839 0.0000 0.0000", "-1.5920 2.7574 0.0000", "0.0000 0.0000 5.1846"], "supercell_matrix": [[3, -1, 1], [-2, -3, 2], [1, -2, -2]], "nearest_image_Å": 12.6}, "run_times": ["a rough start in PBEsol or PBEsol+U, an HSE06 relaxation, and the couplings in HSE06 and then in the three other methods, and in PBEsol on a mesh, in VASP (156 atoms): 6,347 s on 32 vCPUs (Intel Xeon)."]}